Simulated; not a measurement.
{"conductor": "MoP (WC type)", "boundary": "(11-21) twin boundary", "disorientation_deg": 79, "series": ["The resistance of grain boundaries in MoP (WC type): twins by 180° on planes through [1-100]", "The resistance of grain boundaries in MoP (WC type): twins by 180° about the boundary's normal", "The resistance of the (11-21) twin boundary in WC type conductors"], "method": "Landauer transmission at zero bias between two semi-infinite perfect crystals, from plane-wave PAW DFT in our DFT code, in r²SCAN, PBEsol and LAK (the meta-GGA of Lebeda, Aschebrock and Kümmel), all on one structure. The junction's potential comes from a slab of 69 atoms, with about 15 Å or more of each crystal, k-points that span 57 Å or more, Fermi–Dirac occupations at 300 K and no search for lower electronic states. Each crystal's potential comes from a bulk run of its own. The plane waves fade out smoothly around 450 eV in r²SCAN, 300 eV in PBEsol and 570 eV in LAK. The conductance per area, G, is averaged over the electrons' energies at 300 K, with the atoms at rest, and is summed over 1,249 inequivalent k-points in r²SCAN, which the program refined. With G₁ and G₂ the perfect crystals' ballistic conductances, the specific resistance is 1/G − (1/G₁ + 1/G₂)/2, a formula that takes the arriving electrons' directions to be randomised. 1 fΩ m² is 10⁻¹⁵ Ω m². In r²SCAN, PBEsol and LAK we left out the program's second self-consistent run, at 300 K and on refined k-points.", "structure_found_by": "The clean boundary is flat, ordered and at 0 K. 707 trials on interatomic potentials, ranked by the learned potential PET-MAD, proposed its forms, at the crystal's own composition. r²SCAN relaxed the best in a periodic bicrystal, whose boundaries are about 13 Å apart, and this is the lowest that ended soundly, or the simplest that ties with it. It was then set between two perfect crystals at r²SCAN's lattice, which were held at the offset of that bicrystal's grains, and r²SCAN relaxed the 20 Å between them again, in a slab with about 7 Å or more of each.", "tests": "On 15 ordered grain boundaries in 11 conductors, 25 Å of each crystal in the slab changed the resistance by at most 0.5%. Relaxing a region about 10 Å thicker around each of those boundaries changed its resistance by at most 2%. As a second code, SIESTA with TBtrans repeated 200 of our smaller ordered boundaries in PBEsol, on the same structures and by the same formula. Of those, 95 had a guest, and 183 were drawn at random. It gave no result on 2 more. Our DFT code's whole resistance differed from SIESTA's by a median 1.3%, and by at most 20%.", "lab_check": "We found no usable measurement of the resistance of a boundary or fault in such a compound. On elemental metals' clean boundaries this method missed its lab check, as in earlier studies, since real polycrystals resisted up to several times as much.", "results": {"r²SCAN": {"specific_resistance_fOhm_m2": 1.11, "conductance_per_fOhm_m2": 0.3759, "perfect_crystal's_ballistic_conductance_per_fOhm_m2": 0.646, "percent_of_channels_reflected": 41.8, "program's_estimate_of_the_k_sum's_error_in_the_conductance_percent": 0.5}, "PBEsol": {"specific_resistance_fOhm_m2": 1.07, "conductance_per_fOhm_m2": 0.3877, "perfect_crystal's_ballistic_conductance_per_fOhm_m2": 0.663, "percent_of_channels_reflected": 41.5, "program's_estimate_of_the_k_sum's_error_in_the_conductance_percent": 0.5}, "LAK": {"specific_resistance_fOhm_m2": 1.13, "conductance_per_fOhm_m2": 0.3676, "perfect_crystal's_ballistic_conductance_per_fOhm_m2": 0.631, "percent_of_channels_reflected": 41.7, "program's_estimate_of_the_k_sum's_error_in_the_conductance_percent": 0.5}}, "range_across_methods_as_percent_of_their_mean": 5.8, "resistivity_that_one_such_boundary_across_a_line_every_10_nm_would_add_uOhm_cm": {"r²SCAN": 11.1, "PBEsol": 10.7, "LAK": 11.3}, "copper_calculated_likewise": {"boundary": "Σ5 (210)[001] symmetric tilt boundary", "specific_resistance_fOhm_m2": {"r²SCAN": 0.142, "PBEsol": 0.14, "LAK": 0.146}, "this_boundary's_over_that": {"r²SCAN": 7.8, "PBEsol": 7.6, "LAK": 7.7}}, "the_boundary": {"about": "In r²SCAN, for the clean boundary in the periodic bicrystal. A bond joins unlike atoms within 3.07 Å. An atom is disturbed if its neighbours lie, as a root mean square, over a tenth of the shortest bond from their places in either grain.", "lattice_constants_A": [3.235, 3.235, 3.181], "energy_J_m2": 1.093, "excess_volume_A3_per_A2": 0.07, "repeat's_area_A2": 20.0, "the_boundary's_plane_is": "no mirror or glide plane", "disturbed_atoms_per_nm2": 35.0, "net_bonds_missing_per_nm2": 10.0, "shortest_distances_A": {"bicrystal": {"Mo–Mo": 3.0, "Mo–P": 2.41, "P–P": 2.47}, "bulk": {"Mo–Mo": 3.18, "Mo–P": 2.45, "P–P": 3.18}}}, "its_electrons": {"method": "r²SCAN", "percent_reflected_at_0.15_eV_below_the_Fermi_level_at_it_and_0.15_eV_above": [41, 42, 43], "least_and_most_Bader_charge_e": {"between_the_crystals": {"P": [-0.82, -0.73], "Mo": [0.75, 0.82]}, "in_the_lower_crystal": {"P": -0.81, "Mo": 0.81}}}, "structure": {"repeat_in_the_plane_A": [[2.8018, 3.5689, 0.0], [-2.8018, 3.5689, 0.0]], "lower_crystal": {"fills_the_heights_below_A": 3.28, "vectors_A": [[-2.8018, 3.5689, 0.0], [-2.8018, -3.5689, 0.0], [0.0, -2.8358, 1.4419]], "atoms_A": [["Mo", 1.465, 2.469, 4.361], ["P", 0.531, 1.784, 6.524]]}, "atoms_between_A": [["P", -2.272, 3.886, 3.64], ["Mo", 1.462, 2.467, 4.362], ["P", 0.529, 4.618, 5.082], ["Mo", -1.338, 3.199, 5.8], ["P", 0.531, 1.78, 6.523], ["Mo", 1.465, 3.932, 7.245], ["P", 0.533, 6.087, 7.964], ["Mo", -1.338, 4.667, 8.688], ["P", 0.53, 3.253, 9.409], ["Mo", -1.348, 1.835, 10.138], ["P", -2.284, 3.991, 10.84], ["Mo", 1.479, 2.554, 11.551], ["P", 0.462, 4.668, 12.251], ["Mo", -1.401, 3.251, 13.048], ["P", -0.462, 1.099, 13.845], ["Mo", 1.323, 2.554, 14.545], ["P", -0.518, 3.991, 15.257], ["Mo", 1.348, 5.404, 15.958], ["P", 2.272, 3.253, 16.688], ["Mo", -1.464, 4.667, 17.408], ["P", -0.533, 2.518, 18.132], ["Mo", 1.336, 3.932, 18.852], ["P", -0.531, 5.348, 19.573], ["Mo", -1.464, 3.199, 20.297], ["P", -0.529, 1.049, 21.015], ["Mo", 1.34, 2.467, 21.735], ["P", -0.53, 3.886, 22.457]], "upper_crystal": {"fills_the_heights_above_A": 22.817, "vectors_A": [[2.8018, -3.5689, 0.0], [2.8018, 3.5689, 0.0], [0.0, 2.8358, 1.4419]], "atoms_A": [["Mo", -1.465, 4.669, 17.409], ["P", -0.531, 5.353, 19.572]]}}, "run_times": ["r²SCAN relaxation between two leads, in our DFT code (47 atoms): 61 s on 16 vCPUs (Intel Xeon 6975P-C).", "r²SCAN transmission in our DFT code (69 atoms): 1,248 s on 16 vCPUs (Intel Xeon 6975P-C).", "PBEsol transmission in our DFT code (69 atoms): 1,325 s on 16 vCPUs (Intel Xeon Platinum 8488C).", "LAK transmission in our DFT code (69 atoms): 2,415 s on 16 vCPUs (AMD EPYC 9755)."]}